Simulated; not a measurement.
{"material": "amorphous Sc₀.₇Ti₀.₃O₁.₆₅ on 4H-SiC", "family": "amorphous insulators on GaN and silicon carbide", "design": {"channel": "4H-SiC", "host": "Sc", "guest": "Ti", "share": 0.3, "nitrogen": 0}, "what": "one periodic stack of amorphous Sc₀.₇Ti₀.₃O₁.₆₅ and 4H-SiC(0001), with two interfaces", "formula": "Sc26Ti11C120H24O73Si120", "method": "Quenched from the melt with the learned potential PET-MAD, and partly relaxed in r²SCAN with the channel's inner planes held. The barriers use this stack's line-up, HSE06 edges for the channel, and dielectric-dependent PBE0 edges for the vibrating glass. The channel is two mirrored halves, whose backs are capped with hydrogen and face each other across a gap.", "check_against_measurements": {"summary": "Barriers for holes were compared with 18 photoemission values from three groups, mostly of simple oxides on GaN. A change of insulator within one group's values was 0.63 eV off, against 1.03 eV for predicting no change, but among the metal oxides alone it was hardly better than predicting no change. Barriers for electrons failed the same check (1.6 eV off, no better than no change), and oxynitrides, the interface's own dipole and the other properties are unchecked.", "properties": {"barrier for holes": {"bar": "missed, with an error in a change of 0.63 eV, where 0.5 was allowed and predicting no change gives 1.03", "least_change_taken_as_resolved": "0.65 eV"}}, "failed": {"barrier for electrons": "an error in a change of 1.63 eV, against a bar of 0.50 and 1.60 for predicting no change"}}, "known_limit": "Against 12 measured cases on GaN and SiC, ten of this method's conduction edges were within about 0.8 eV, as often high as low. MgO's was about 3 eV too low, and that of an oxide of Al and Ti 1.5 eV too high. So a change in the barrier for electrons between insulators was no better than predicting none.", "caveats": ["By our own rule, a cell is partly crystallised if its cations' strongest Bragg peak is over half a perfect crystal's. Glassy ones have 0.15 to 0.4 of it, and some lie between.", "The hybrid's gaps of these glasses can miss those of real films by about 2 eV either way. Silica's is 9.9 eV against a measured 8.9 (Afanas'ev and Stesmans, 2000), and MgO's barriers on GaN are 2.3 eV for holes and 0.1 for electrons, against a measured 1.2 and 2.8 (Supardan and colleagues, 2019)."], "quench_ps": 13.8, "partly_crystallised": false, "strongest_bragg_peak_of_the_cations": 0.455, "barriers_ev": {"electrons": 0.217, "holes": 1.893}, "r2scan_gap_at_one_k_point_ev": 2.106, "largest_force_left_ev_angstrom": 0.04, "structure_from_learned_potential": {"lattice_angstrom": [[9.228, 5.328, 0.0], [-9.228, 5.328, 0.0], [0.0, 0.0, 43.326]], "sites_fractional": [["Si", 0.0011, 0.5011, 0.6344], ["Si", 0.165, 0.8332, 0.633], ["Si", 0.998, 0.001, 0.6319], ["Si", 0.1635, 0.3306, 0.6328], ["Si", 0.3333, 0.6691, 0.6328], ["Si", 0.3273, 0.1657, 0.6333], ["Si", 0.4985, 0.5019, 0.6339], ["Si", 0.6662, 0.8319, 0.634], ["Si", 0.5011, 0.0047, 0.6325], ["Si", 0.6659, 0.3349, 0.6328], ["Si", 0.8323, 0.6682, 0.6319], ["Si", 0.8327, 0.1675, 0.6335], ["C", 0.1657, 0.6663, 0.6185], ["C", 0.3324, 0.0015, 0.6185], ["C", 0.1642, 0.1665, 0.6176], ["C", 0.3314, 0.5001, 0.619], ["C", 0.501, 0.8358, 0.6188], ["C", 0.4976, 0.3336, 0.6193], ["C", 0.6645, 0.6661, 0.618], ["C", 0.8306, 0.9996, 0.6185], ["C", 0.6671, 0.1695, 0.6182], ["C", 0.834, 0.5007, 0.6189], ["C", 0.9992, 0.8345, 0.618], ["C", 0.9993, 0.3346, 0.6187], ["Si", 0.1663, 0.6661, 0.5748], ["Si", 0.3332, 0.0004, 0.5747], ["Si", 0.1662, 0.1666, 0.5743], ["Si", 0.333, 0.5001, 0.5749], ["Si", 0.5003, 0.8338, 0.5748], ["Si", 0.4994, 0.3333, 0.575], ["Si", 0.666, 0.6665, 0.5746], ["Si", 0.8325, 0.9998, 0.5748], ["Si", 0.6667, 0.1672, 0.5746], ["Si", 0.8336, 0.4999, 0.5748], ["Si", 0.9999, 0.8336, 0.5744], ["Si", 0.9999, 0.3338, 0.5749], ["C", 0.1667, 0.5, 0.56], ["C", 0.3333, 0.8333, 0.56], ["C", 0.1667, 1.0, 0.56], ["C", 0.3333, 0.3333, 0.56], ["C", 0.5, 0.6667, 0.56], ["C", 0.5, 0.1667, 0.56], ["C", 0.6667, 0.5, 0.56], ["C", 0.8333, 0.8333, 0.56], ["C", 0.6667, 1.0, 0.56], ["C", 0.8333, 0.3333, 0.56], ["C", 0.0, 0.6667, 0.56], ["C", 0.0, 0.1667, 0.56], ["Si", 0.1667, 0.5, 0.5163], ["Si", 0.3333, 0.8333, 0.5163], ["Si", 0.1667, 1.0, 0.5163], ["Si", 0.3333, 0.3333, 0.5163], ["Si", 0.5, 0.6667, 0.5163], ["Si", 0.5, 0.1667, 0.5163], ["Si", 0.6667, 0.5, 0.5163], ["Si", 0.8333, 0.8333, 0.5163], ["Si", 0.6667, 1.0, 0.5163], ["Si", 0.8333, 0.3333, 0.5163], ["Si", 0.0, 0.6667, 0.5163], ["Si", 0.0, 0.1667, 0.5163], ["C", 0.1667, 0.6667, 0.5017], ["C", 0.3333, 0.0, 0.5017], ["C", 0.1667, 0.1667, 0.5017], ["C", 0.3333, 0.5, 0.5017], ["C", 0.5, 0.8333, 0.5017], ["C", 0.5, 0.3333, 0.5017], ["C", 0.6667, 0.6667, 0.5017], ["C", 0.8333, 0.0, 0.5017], ["C", 0.6667, 0.1667, 0.5017], ["C", 0.8333, 0.5, 0.5017], ["C", 0.0, 0.8333, 0.5017], ["C", 0.0, 0.3333, 0.5017], ["Si", 0.1667, 0.6667, 0.4582], ["Si", 0.3333, 0.0, 0.4582], ["Si", 0.1667, 0.1667, 0.4582], ["Si", 0.3333, 0.5, 0.4582], ["Si", 0.5, 0.8333, 0.4582], ["Si", 0.5, 0.3333, 0.4582], ["Si", 0.6667, 0.6667, 0.4582], ["Si", 0.8333, 0.0, 0.4582], ["Si", 0.6667, 0.1667, 0.4582], ["Si", 0.8333, 0.5, 0.4582], ["Si", 0.0, 0.8333, 0.4582], ["Si", 0.0, 0.3333, 0.4582], ["C", 1.0, 0.5, 0.4438], ["C", 0.1667, 0.8333, 0.4438], ["C", 0.0, 0.0, 0.4438], ["C", 0.1667, 0.3333, 0.4438], ["C", 0.3333, 0.6667, 0.4438], ["C", 0.3333, 0.1667, 0.4438], ["C", 0.5, 0.5, 0.4438], ["C", 0.6667, 0.8333, 0.4438], ["C", 0.5, 1.0, 0.4438], ["C", 0.6667, 0.3333, 0.4438], ["C", 0.8333, 0.6667, 0.4438], ["C", 0.8333, 0.1667, 0.4438], ["Si", 1.0, 0.5, 0.4001], ["Si", 0.1667, 0.8333, 0.4001], ["Si", 0.0, 0.0, 0.4001], ["Si", 0.1667, 0.3333, 0.4001], ["Si", 0.3333, 0.6667, 0.4001], ["Si", 0.3333, 0.1667, 0.4001], ["Si", 0.5, 0.5, 0.4001], ["Si", 0.6667, 0.8333, 0.4001], ["Si", 0.5, 1.0, 0.4001], ["Si", 0.6667, 0.3333, 0.4001], ["Si", 0.8333, 0.6667, 0.4001], ["Si", 0.8333, 0.1667, 0.4001], ["C", 0.1667, 0.6667, 0.3855], ["C", 0.3333, 0.0, 0.3855], ["C", 0.1667, 0.1667, 0.3855], ["C", 0.3333, 0.5, 0.3855], ["C", 0.5, 0.8333, 0.3855], ["C", 0.5, 0.3333, 0.3855], ["C", 0.6667, 0.6667, 0.3855], ["C", 0.8333, 0.0, 0.3855], ["C", 0.6667, 0.1667, 0.3855], ["C", 0.8333, 0.5, 0.3855], ["C", 0.0, 0.8333, 0.3855], ["C", 0.0, 0.3333, 0.3855], ["H", 0.1667, 0.6667, 0.3608], ["H", 0.3333, 0.0, 0.3608], ["H", 0.1667, 0.1667, 0.3608], ["H", 0.3333, 0.5, 0.3608], ["H", 0.5, 0.8333, 0.3608], ["H", 0.5, 0.3333, 0.3608], ["H", 0.6667, 0.6667, 0.3608], ["H", 0.8333, 0.0, 0.3608], ["H", 0.6667, 0.1667, 0.3608], ["H", 0.8333, 0.5, 0.3608], ["H", 0.0, 0.8333, 0.3608], ["H", 0.0, 0.3333, 0.3608], ["Si", 0.0019, 0.4989, 0.0007], ["Si", 0.1673, 0.8316, 0.9988], ["Si", 0.006, 0.0042, 0.9997], ["Si", 0.1663, 0.3342, 0.0008], ["Si", 0.333, 0.6658, 0.9994], ["Si", 0.3357, 0.1688, 0.0006], ["Si", 0.5011, 0.503, 0.9984], ["Si", 0.6751, 0.8369, 0.9995], ["Si", 0.5015, 0.0013, 0.999], ["Si", 0.6689, 0.3403, 0.9987], ["Si", 0.8373, 0.6731, 0.0006], ["Si", 0.833, 0.1688, 0.9997], ["C", 0.1684, 0.6669, 0.0145], ["C", 0.3344, 1.0, 0.0137], ["C", 0.1698, 0.1691, 0.0146], ["C", 0.3346, 0.5013, 0.0141], ["C", 0.5031, 0.8343, 0.0128], ["C", 0.5018, 0.3367, 0.0139], ["C", 0.6678, 0.6681, 0.0143], ["C", 0.8379, 0.0033, 0.014], ["C", 0.6659, 0.17, 0.0135], ["C", 0.8356, 0.5034, 0.0138], ["C", 0.0041, 0.8373, 0.0144], ["C", 1.0, 0.3328, 0.0154], ["Si", 0.1672, 0.6667, 0.058], ["Si", 0.3335, 0.9998, 0.0577], ["Si", 0.167, 0.1668, 0.0582], ["Si", 0.3336, 0.5004, 0.0579], ["Si", 0.5006, 0.8334, 0.0575], ["Si", 0.5004, 0.3341, 0.0578], ["Si", 0.6665, 0.6668, 0.0579], ["Si", 0.8343, 0.0006, 0.0579], ["Si", 0.6662, 0.1675, 0.0576], ["Si", 0.8334, 0.5003, 0.0579], ["Si", 0.0009, 0.834, 0.058], ["Si", 0.9999, 0.3332, 0.0584], ["C", 0.1667, 0.5, 0.0725], ["C", 0.3333, 0.8333, 0.0725], ["C", 0.1667, 1.0, 0.0725], ["C", 0.3333, 0.3333, 0.0725], ["C", 0.5, 0.6667, 0.0725], ["C", 0.5, 0.1667, 0.0725], ["C", 0.6667, 0.5, 0.0725], ["C", 0.8333, 0.8333, 0.0725], ["C", 0.6667, 1.0, 0.0725], ["C", 0.8333, 0.3333, 0.0725], ["C", 0.0, 0.6667, 0.0725], ["C", 0.0, 0.1667, 0.0725], ["Si", 0.1667, 0.5, 0.1162], ["Si", 0.3333, 0.8333, 0.1162], ["Si", 0.1667, 1.0, 0.1162], ["Si", 0.3333, 0.3333, 0.1162], ["Si", 0.5, 0.6667, 0.1162], ["Si", 0.5, 0.1667, 0.1162], ["Si", 0.6667, 0.5, 0.1162], ["Si", 0.8333, 0.8333, 0.1162], ["Si", 0.6667, 1.0, 0.1162], ["Si", 0.8333, 0.3333, 0.1162], ["Si", 0.0, 0.6667, 0.1162], ["Si", 0.0, 0.1667, 0.1162], ["C", 0.1667, 0.6667, 0.1308], ["C", 0.3333, 0.0, 0.1308], ["C", 0.1667, 0.1667, 0.1308], ["C", 0.3333, 0.5, 0.1308], ["C", 0.5, 0.8333, 0.1308], ["C", 0.5, 0.3333, 0.1308], ["C", 0.6667, 0.6667, 0.1308], ["C", 0.8333, 0.0, 0.1308], ["C", 0.6667, 0.1667, 0.1308], ["C", 0.8333, 0.5, 0.1308], ["C", 0.0, 0.8333, 0.1308], ["C", 0.0, 0.3333, 0.1308], ["Si", 0.1667, 0.6667, 0.1744], ["Si", 0.3333, 0.0, 0.1744], ["Si", 0.1667, 0.1667, 0.1744], ["Si", 0.3333, 0.5, 0.1744], ["Si", 0.5, 0.8333, 0.1744], ["Si", 0.5, 0.3333, 0.1744], ["Si", 0.6667, 0.6667, 0.1744], ["Si", 0.8333, 0.0, 0.1744], ["Si", 0.6667, 0.1667, 0.1744], ["Si", 0.8333, 0.5, 0.1744], ["Si", 0.0, 0.8333, 0.1744], ["Si", 0.0, 0.3333, 0.1744], ["C", 1.0, 0.5, 0.1887], ["C", 0.1667, 0.8333, 0.1887], ["C", 0.0, 0.0, 0.1887], ["C", 0.1667, 0.3333, 0.1887], ["C", 0.3333, 0.6667, 0.1887], ["C", 0.3333, 0.1667, 0.1887], ["C", 0.5, 0.5, 0.1887], ["C", 0.6667, 0.8333, 0.1887], ["C", 0.5, 1.0, 0.1887], ["C", 0.6667, 0.3333, 0.1887], ["C", 0.8333, 0.6667, 0.1887], ["C", 0.8333, 0.1667, 0.1887], ["Si", 1.0, 0.5, 0.2325], ["Si", 0.1667, 0.8333, 0.2325], ["Si", 0.0, 0.0, 0.2325], ["Si", 0.1667, 0.3333, 0.2325], ["Si", 0.3333, 0.6667, 0.2325], ["Si", 0.3333, 0.1667, 0.2325], ["Si", 0.5, 0.5, 0.2325], ["Si", 0.6667, 0.8333, 0.2325], ["Si", 0.5, 1.0, 0.2325], ["Si", 0.6667, 0.3333, 0.2325], ["Si", 0.8333, 0.6667, 0.2325], ["Si", 0.8333, 0.1667, 0.2325], ["C", 0.1667, 0.6667, 0.247], ["C", 0.3333, 0.0, 0.247], ["C", 0.1667, 0.1667, 0.247], ["C", 0.3333, 0.5, 0.247], ["C", 0.5, 0.8333, 0.247], ["C", 0.5, 0.3333, 0.247], ["C", 0.6667, 0.6667, 0.247], ["C", 0.8333, 0.0, 0.247], ["C", 0.6667, 0.1667, 0.247], ["C", 0.8333, 0.5, 0.247], ["C", 0.0, 0.8333, 0.247], ["C", 0.0, 0.3333, 0.247], ["H", 0.1667, 0.6667, 0.2717], ["H", 0.3333, 0.0, 0.2717], ["H", 0.1667, 0.1667, 0.2717], ["H", 0.3333, 0.5, 0.2717], ["H", 0.5, 0.8333, 0.2717], ["H", 0.5, 0.3333, 0.2717], ["H", 0.6667, 0.6667, 0.2717], ["H", 0.8333, 0.0, 0.2717], ["H", 0.6667, 0.1667, 0.2717], ["H", 0.8333, 0.5, 0.2717], ["H", 0.0, 0.8333, 0.2717], ["H", 0.0, 0.3333, 0.2717], ["Ti", 0.7348, 0.271, 0.7637], ["Sc", 0.5703, 0.1075, 0.8297], ["O", 0.0205, 0.0107, 0.9613], ["O", 0.6636, 0.3549, 0.9602], ["O", 0.554, 0.1474, 0.7858], ["O", 0.6672, 0.8157, 0.672], ["Sc", 0.7442, 0.7871, 0.8164], ["O", 0.6032, 0.4383, 0.9011], ["O", 0.8619, 0.0339, 0.9102], ["O", 0.8977, 0.2996, 0.8931], ["Sc", 0.4143, 0.7721, 0.87], ["O", 0.8349, 0.6709, 0.6697], ["O", 0.6655, 0.3386, 0.6716], ["Sc", 0.5606, 0.4105, 0.8116], ["O", 0.2331, 0.2688, 0.9081], ["O", 0.1618, 0.3331, 0.9628], ["O", 0.4735, 0.8146, 0.7206], ["O", 0.2981, 0.218, 0.7286], ["O", 0.927, 0.4878, 0.8469], ["Sc", 0.0796, 0.4604, 0.8646], ["Ti", 0.1296, 0.1364, 0.703], ["O", 0.0795, 0.2903, 0.8459], ["Ti", 0.7195, 0.6152, 0.7557], ["Sc", 0.3846, 0.1122, 0.7572], ["Sc", 0.336, 0.8637, 0.6961], ["O", 0.0018, 0.5004, 0.673], ["O", 0.5436, 0.2053, 0.7254], ["Sc", 0.0724, 0.8227, 0.7535], ["O", 0.8403, 0.3556, 0.7256], ["O", 0.1621, 0.817, 0.9616], ["O", 0.1697, 0.8301, 0.6701], ["O", 0.0545, 0.9327, 0.9079], ["O", 0.3247, 0.5213, 0.7185], ["Ti", 0.1974, 0.101, 0.9291], ["O", 0.4397, 0.7943, 0.7853], ["O", 0.637, 0.1913, 0.8982], ["O", 0.0823, 0.6698, 0.7817], ["O", 0.6907, 0.8466, 0.9613], ["Sc", 0.2154, 0.9174, 0.8747], ["O", 0.7434, 0.0963, 0.847], ["O", 0.2452, 0.7699, 0.8962], ["O", 0.6373, 0.4917, 0.724], ["O", 0.3374, 0.1673, 0.9623], ["O", 0.5738, 0.9272, 0.8988], ["Sc", 0.1132, 0.4196, 0.7038], ["Sc", 0.325, 0.4788, 0.9325], ["O", 0.6752, 0.762, 0.7335], ["Sc", 0.5914, 0.5999, 0.8738], ["O", 0.2214, 0.0879, 0.8472], ["Sc", 0.9137, 0.1361, 0.8142], ["Sc", 0.7563, 0.3944, 0.8764], ["O", 0.8866, 0.5515, 0.9131], ["O", 0.9212, 0.9588, 0.8346], ["O", 0.0055, 0.4898, 0.963], ["Ti", 0.8772, 0.8907, 0.9278], ["Ti", 0.6075, 0.8857, 0.7579], ["O", 0.8376, 0.687, 0.963], ["Sc", 0.9875, 0.3188, 0.9359], ["Sc", 0.113, 0.6572, 0.9312], ["O", 0.4224, 0.4452, 0.8429], ["Sc", 0.5157, 0.1676, 0.934], ["O", 0.7389, 0.4612, 0.7805], ["Sc", 0.8333, 0.5124, 0.6992], ["Sc", 0.9166, 0.6104, 0.8127], ["O", 0.3318, 0.0782, 0.9079], ["Sc", 0.2459, 0.2758, 0.8602], ["Ti", 0.479, 0.6658, 0.7012], ["O", 0.3334, 0.6625, 0.9607], ["O", 0.7313, 0.6004, 0.8399], ["O", 0.8883, 0.7664, 0.7859], ["O", 0.3884, 0.9322, 0.8451], ["O", 0.8281, 0.1687, 0.6708], ["O", 0.3404, 0.679, 0.671], ["O", 0.3125, 0.1701, 0.6712], ["O", 0.8519, 0.2637, 0.7902], ["O", 0.7398, 0.9452, 0.7895], ["Sc", 0.4797, 0.3236, 0.6992], ["O", 0.1527, 0.4922, 0.9113], ["O", 0.2158, 0.9631, 0.7878], ["Ti", 0.2228, 0.2836, 0.7666], ["O", 0.3858, 0.2837, 0.7835], ["O", 0.5033, 0.9983, 0.9604], ["O", 0.7486, 0.7181, 0.9094], ["O", 0.5062, 0.0156, 0.6707], ["Ti", 0.0905, 0.9773, 0.8179], ["Ti", 0.7341, 0.5457, 0.9318], ["O", 0.8321, 0.1769, 0.9626], ["O", 0.0874, 0.1356, 0.792], ["O", 0.4948, 0.5051, 0.6719], ["O", 0.27, 0.9171, 0.7331], ["O", 0.8944, 0.6859, 0.728], ["O", 0.5637, 0.7388, 0.8439], ["O", 0.6841, 0.0699, 0.7423], ["O", 0.0278, 0.9733, 0.7255], ["O", 0.2608, 0.6305, 0.8378], ["O", 0.4979, 0.5067, 0.9606], ["Sc", 0.6813, 0.1598, 0.7001], ["O", 0.0815, 0.249, 0.7288], ["Ti", 0.7479, 0.1004, 0.8887], ["Sc", 0.4015, 0.6009, 0.8088], ["Sc", 0.519, 0.8214, 0.9378], ["O", 0.5873, 0.6068, 0.7872], ["O", 0.0839, 0.8067, 0.8364], ["O", 0.1525, 0.3142, 0.6709], ["O", 0.2496, 0.4451, 0.7823], ["Sc", 0.8469, 0.8298, 0.6992], ["Sc", 0.257, 0.7937, 0.8065], ["O", 0.6029, 0.2952, 0.8423], ["O", 0.4527, 0.6421, 0.9035], ["O", 0.9948, 0.0028, 0.67]]}, "structure_after_r2scan": {"lattice_angstrom": [[9.228, 5.328, 0.0], [-9.228, 5.328, 0.0], [0.0, 0.0, 43.326]], "sites_fractional": [["Si", 0.9996, 0.4993, 0.6335], ["Si", 0.1663, 0.8316, 0.6333], ["Si", 0.9977, 0.9989, 0.6317], ["Si", 0.1617, 0.3261, 0.6326], ["Si", 0.3315, 0.6666, 0.6308], ["Si", 0.327, 0.1631, 0.6331], ["Si", 0.4959, 0.4995, 0.6338], ["Si", 0.6686, 0.8316, 0.6345], ["Si", 0.5001, 0.0002, 0.6327], ["Si", 0.6647, 0.3325, 0.6328], ["Si", 0.8317, 0.6656, 0.6319], ["Si", 0.8353, 0.1684, 0.6338], ["C", 0.1642, 0.665, 0.6179], ["C", 0.3329, 0.9997, 0.6186], ["C", 0.1643, 0.1637, 0.6173], ["C", 0.3298, 0.4972, 0.6187], ["C", 0.5015, 0.8337, 0.6187], ["C", 0.497, 0.3322, 0.6195], ["C", 0.6638, 0.664, 0.6185], ["C", 0.8315, 0.0002, 0.6187], ["C", 0.6669, 0.167, 0.6189], ["C", 0.8323, 0.4985, 0.6186], ["C", 0.9993, 0.8322, 0.6183], ["C", 0.9995, 0.3336, 0.6184], ["Si", 0.1657, 0.666, 0.5745], ["Si", 0.3332, 1.0, 0.5748], ["Si", 0.1662, 0.1659, 0.5742], ["Si", 0.3325, 0.4991, 0.5747], ["Si", 0.5009, 0.8338, 0.5748], ["Si", 0.4994, 0.3332, 0.575], ["Si", 0.6658, 0.6661, 0.5748], ["Si", 0.8327, 0.0, 0.5749], ["Si", 0.6668, 0.1667, 0.5748], ["Si", 0.8332, 0.4995, 0.5747], ["Si", 0.0001, 0.8332, 0.5746], ["Si", 0.9999, 0.3334, 0.5747], ["C", 0.1667, 0.5, 0.56], ["C", 0.3333, 0.8333, 0.56], ["C", 0.1667, 1.0, 0.56], ["C", 0.3333, 0.3333, 0.56], ["C", 0.5, 0.6667, 0.56], ["C", 0.5, 0.1667, 0.56], ["C", 0.6667, 0.5, 0.56], ["C", 0.8333, 0.8333, 0.56], ["C", 0.6667, 1.0, 0.56], ["C", 0.8333, 0.3333, 0.56], ["C", 0.0, 0.6667, 0.56], ["C", 0.0, 0.1667, 0.56], ["Si", 0.1667, 0.5, 0.5163], ["Si", 0.3333, 0.8333, 0.5163], ["Si", 0.1667, 1.0, 0.5163], ["Si", 0.3333, 0.3333, 0.5163], ["Si", 0.5, 0.6667, 0.5163], ["Si", 0.5, 0.1667, 0.5163], ["Si", 0.6667, 0.5, 0.5163], ["Si", 0.8333, 0.8333, 0.5163], ["Si", 0.6667, 1.0, 0.5163], ["Si", 0.8333, 0.3333, 0.5163], ["Si", 0.0, 0.6667, 0.5163], ["Si", 0.0, 0.1667, 0.5163], ["C", 0.1667, 0.6667, 0.5017], ["C", 0.3333, 0.0, 0.5017], ["C", 0.1667, 0.1667, 0.5017], ["C", 0.3333, 0.5, 0.5017], ["C", 0.5, 0.8333, 0.5017], ["C", 0.5, 0.3333, 0.5017], ["C", 0.6667, 0.6667, 0.5017], ["C", 0.8333, 0.0, 0.5017], ["C", 0.6667, 0.1667, 0.5017], ["C", 0.8333, 0.5, 0.5017], ["C", 0.0, 0.8333, 0.5017], ["C", 0.0, 0.3333, 0.5017], ["Si", 0.1667, 0.6667, 0.4582], ["Si", 0.3333, 0.0, 0.4582], ["Si", 0.1667, 0.1667, 0.4582], ["Si", 0.3333, 0.5, 0.4582], ["Si", 0.5, 0.8333, 0.4582], ["Si", 0.5, 0.3333, 0.4582], ["Si", 0.6667, 0.6667, 0.4582], ["Si", 0.8333, 0.0, 0.4582], ["Si", 0.6667, 0.1667, 0.4582], ["Si", 0.8333, 0.5, 0.4582], ["Si", 0.0, 0.8333, 0.4582], ["Si", 0.0, 0.3333, 0.4582], ["C", 1.0, 0.5, 0.4438], ["C", 0.1667, 0.8333, 0.4438], ["C", 0.0, 0.0, 0.4438], ["C", 0.1667, 0.3333, 0.4438], ["C", 0.3333, 0.6667, 0.4438], ["C", 0.3333, 0.1667, 0.4438], ["C", 0.5, 0.5, 0.4438], ["C", 0.6667, 0.8333, 0.4438], ["C", 0.5, 1.0, 0.4438], ["C", 0.6667, 0.3333, 0.4438], ["C", 0.8333, 0.6667, 0.4438], ["C", 0.8333, 0.1667, 0.4438], ["Si", 1.0, 0.5, 0.4001], ["Si", 0.1667, 0.8333, 0.4001], ["Si", 0.0, 0.0, 0.4001], ["Si", 0.1667, 0.3333, 0.4001], ["Si", 0.3333, 0.6667, 0.4001], ["Si", 0.3333, 0.1667, 0.4001], ["Si", 0.5, 0.5, 0.4001], ["Si", 0.6667, 0.8333, 0.4001], ["Si", 0.5, 1.0, 0.4001], ["Si", 0.6667, 0.3333, 0.4001], ["Si", 0.8333, 0.6667, 0.4001], ["Si", 0.8333, 0.1667, 0.4001], ["C", 0.1667, 0.6667, 0.3855], ["C", 0.3333, 0.0, 0.3855], ["C", 0.1667, 0.1667, 0.3855], ["C", 0.3333, 0.5, 0.3855], ["C", 0.5, 0.8333, 0.3855], ["C", 0.5, 0.3333, 0.3855], ["C", 0.6667, 0.6667, 0.3855], ["C", 0.8333, 0.0, 0.3855], ["C", 0.6667, 0.1667, 0.3855], ["C", 0.8333, 0.5, 0.3855], ["C", 0.0, 0.8333, 0.3855], ["C", 0.0, 0.3333, 0.3855], ["H", 0.1667, 0.6667, 0.3608], ["H", 0.3333, 0.0, 0.3608], ["H", 0.1667, 0.1667, 0.3608], ["H", 0.3333, 0.5, 0.3608], ["H", 0.5, 0.8333, 0.3608], ["H", 0.5, 0.3333, 0.3608], ["H", 0.6667, 0.6667, 0.3608], ["H", 0.8333, 0.0, 0.3608], ["H", 0.6667, 0.1667, 0.3608], ["H", 0.8333, 0.5, 0.3608], ["H", 0.0, 0.8333, 0.3608], ["H", 0.0, 0.3333, 0.3608], ["Si", 0.001, 0.4983, 0.0008], ["Si", 0.1665, 0.8308, 0.9988], ["Si", 0.0046, 0.0025, 0.9997], ["Si", 0.1651, 0.3332, 0.0007], ["Si", 0.3319, 0.6646, 0.9994], ["Si", 0.3345, 0.1673, 0.0005], ["Si", 0.4998, 0.5011, 0.9985], ["Si", 0.6737, 0.8352, 0.9994], ["Si", 0.5009, 0.0007, 0.999], ["Si", 0.668, 0.3388, 0.999], ["Si", 0.8361, 0.6716, 0.0004], ["Si", 0.8325, 0.1674, 0.9996], ["C", 0.1678, 0.6662, 0.0144], ["C", 0.3338, 0.9991, 0.0136], ["C", 0.1687, 0.168, 0.0144], ["C", 0.3335, 0.5002, 0.0141], ["C", 0.5024, 0.8334, 0.0127], ["C", 0.5007, 0.3351, 0.0139], ["C", 0.667, 0.6667, 0.0142], ["C", 0.8367, 0.0019, 0.0139], ["C", 0.6658, 0.169, 0.0134], ["C", 0.835, 0.5026, 0.0138], ["C", 0.003, 0.8359, 0.0143], ["C", 0.9991, 0.332, 0.0153], ["Si", 0.167, 0.6665, 0.0579], ["Si", 0.3333, 0.9996, 0.0576], ["Si", 0.1668, 0.1667, 0.0581], ["Si", 0.3334, 0.5001, 0.0578], ["Si", 0.5004, 0.8332, 0.0574], ["Si", 0.5001, 0.3337, 0.0577], ["Si", 0.6663, 0.6665, 0.0578], ["Si", 0.8341, 0.0002, 0.0578], ["Si", 0.6662, 0.1673, 0.0575], ["Si", 0.8333, 0.5002, 0.0578], ["Si", 0.0006, 0.8338, 0.0579], ["Si", 0.9997, 0.3329, 0.0583], ["C", 0.1667, 0.5, 0.0725], ["C", 0.3333, 0.8333, 0.0725], ["C", 0.1667, 1.0, 0.0725], ["C", 0.3333, 0.3333, 0.0725], ["C", 0.5, 0.6667, 0.0725], ["C", 0.5, 0.1667, 0.0725], ["C", 0.6667, 0.5, 0.0725], ["C", 0.8333, 0.8333, 0.0725], ["C", 0.6667, 1.0, 0.0725], ["C", 0.8333, 0.3333, 0.0725], ["C", 0.0, 0.6667, 0.0725], ["C", 0.0, 0.1667, 0.0725], ["Si", 0.1667, 0.5, 0.1162], ["Si", 0.3333, 0.8333, 0.1162], ["Si", 0.1667, 1.0, 0.1162], ["Si", 0.3333, 0.3333, 0.1162], ["Si", 0.5, 0.6667, 0.1162], ["Si", 0.5, 0.1667, 0.1162], ["Si", 0.6667, 0.5, 0.1162], ["Si", 0.8333, 0.8333, 0.1162], ["Si", 0.6667, 1.0, 0.1162], ["Si", 0.8333, 0.3333, 0.1162], ["Si", 0.0, 0.6667, 0.1162], ["Si", 0.0, 0.1667, 0.1162], ["C", 0.1667, 0.6667, 0.1308], ["C", 0.3333, 0.0, 0.1308], ["C", 0.1667, 0.1667, 0.1308], ["C", 0.3333, 0.5, 0.1308], ["C", 0.5, 0.8333, 0.1308], ["C", 0.5, 0.3333, 0.1308], ["C", 0.6667, 0.6667, 0.1308], ["C", 0.8333, 0.0, 0.1308], ["C", 0.6667, 0.1667, 0.1308], ["C", 0.8333, 0.5, 0.1308], ["C", 0.0, 0.8333, 0.1308], ["C", 0.0, 0.3333, 0.1308], ["Si", 0.1667, 0.6667, 0.1744], ["Si", 0.3333, 0.0, 0.1744], ["Si", 0.1667, 0.1667, 0.1744], ["Si", 0.3333, 0.5, 0.1744], ["Si", 0.5, 0.8333, 0.1744], ["Si", 0.5, 0.3333, 0.1744], ["Si", 0.6667, 0.6667, 0.1744], ["Si", 0.8333, 0.0, 0.1744], ["Si", 0.6667, 0.1667, 0.1744], ["Si", 0.8333, 0.5, 0.1744], ["Si", 0.0, 0.8333, 0.1744], ["Si", 0.0, 0.3333, 0.1744], ["C", 1.0, 0.5, 0.1887], ["C", 0.1667, 0.8333, 0.1887], ["C", 0.0, 0.0, 0.1887], ["C", 0.1667, 0.3333, 0.1887], ["C", 0.3333, 0.6667, 0.1887], ["C", 0.3333, 0.1667, 0.1887], ["C", 0.5, 0.5, 0.1887], ["C", 0.6667, 0.8333, 0.1887], ["C", 0.5, 1.0, 0.1887], ["C", 0.6667, 0.3333, 0.1887], ["C", 0.8333, 0.6667, 0.1887], ["C", 0.8333, 0.1667, 0.1887], ["Si", 1.0, 0.5, 0.2325], ["Si", 0.1667, 0.8333, 0.2325], ["Si", 0.0, 0.0, 0.2325], ["Si", 0.1667, 0.3333, 0.2325], ["Si", 0.3333, 0.6667, 0.2325], ["Si", 0.3333, 0.1667, 0.2325], ["Si", 0.5, 0.5, 0.2325], ["Si", 0.6667, 0.8333, 0.2325], ["Si", 0.5, 1.0, 0.2325], ["Si", 0.6667, 0.3333, 0.2325], ["Si", 0.8333, 0.6667, 0.2325], ["Si", 0.8333, 0.1667, 0.2325], ["C", 0.1667, 0.6667, 0.247], ["C", 0.3333, 0.0, 0.247], ["C", 0.1667, 0.1667, 0.247], ["C", 0.3333, 0.5, 0.247], ["C", 0.5, 0.8333, 0.247], ["C", 0.5, 0.3333, 0.247], ["C", 0.6667, 0.6667, 0.247], ["C", 0.8333, 0.0, 0.247], ["C", 0.6667, 0.1667, 0.247], ["C", 0.8333, 0.5, 0.247], ["C", 0.0, 0.8333, 0.247], ["C", 0.0, 0.3333, 0.247], ["H", 0.1667, 0.6667, 0.2717], ["H", 0.3333, 0.0, 0.2717], ["H", 0.1667, 0.1667, 0.2717], ["H", 0.3333, 0.5, 0.2717], ["H", 0.5, 0.8333, 0.2717], ["H", 0.5, 0.3333, 0.2717], ["H", 0.6667, 0.6667, 0.2717], ["H", 0.8333, 0.0, 0.2717], ["H", 0.6667, 0.1667, 0.2717], ["H", 0.8333, 0.5, 0.2717], ["H", 0.0, 0.8333, 0.2717], ["H", 0.0, 0.3333, 0.2717], ["Ti", 0.7354, 0.274, 0.7643], ["Sc", 0.5723, 0.0956, 0.8285], ["O", 0.0179, 0.0071, 0.9612], ["O", 0.6635, 0.3526, 0.9605], ["O", 0.5564, 0.1406, 0.7849], ["O", 0.6804, 0.8232, 0.6719], ["Sc", 0.741, 0.7781, 0.8167], ["O", 0.601, 0.4267, 0.9014], ["O", 0.8519, 0.015, 0.9098], ["O", 0.8992, 0.2898, 0.8928], ["Sc", 0.4132, 0.7632, 0.8701], ["O", 0.8329, 0.6642, 0.6699], ["O", 0.6624, 0.3334, 0.6717], ["Sc", 0.5576, 0.3992, 0.8116], ["O", 0.2285, 0.2609, 0.908], ["O", 0.1592, 0.3328, 0.9628], ["O", 0.466, 0.7751, 0.7216], ["O", 0.3036, 0.2169, 0.7288], ["O", 0.9244, 0.4772, 0.8471], ["Sc", 0.0773, 0.4502, 0.8648], ["Ti", 0.1342, 0.1237, 0.702], ["O", 0.0793, 0.2816, 0.8451], ["Ti", 0.7229, 0.619, 0.7552], ["Sc", 0.3847, 0.1032, 0.7577], ["Sc", 0.3364, 0.8485, 0.697], ["O", 0.993, 0.4947, 0.672], ["O", 0.5492, 0.2033, 0.7261], ["Sc", 0.0749, 0.8122, 0.7535], ["O", 0.8436, 0.3437, 0.7244], ["O", 0.1621, 0.8169, 0.9614], ["O", 0.1774, 0.8291, 0.6704], ["O", 0.0524, 0.9248, 0.9084], ["O", 0.2534, 0.496, 0.7159], ["Ti", 0.1948, 0.0941, 0.929], ["O", 0.4362, 0.7799, 0.7858], ["O", 0.6401, 0.1866, 0.8995], ["O", 0.0805, 0.6598, 0.7826], ["O", 0.687, 0.8418, 0.9611], ["Sc", 0.2185, 0.9136, 0.8742], ["O", 0.7438, 0.0889, 0.8474], ["O", 0.2448, 0.7649, 0.8959], ["O", 0.6315, 0.4903, 0.724], ["O", 0.3358, 0.1651, 0.962], ["O", 0.5675, 0.9217, 0.8983], ["Sc", 0.0398, 0.3561, 0.7015], ["Sc", 0.3238, 0.4748, 0.9329], ["O", 0.7078, 0.7756, 0.738], ["Sc", 0.5884, 0.5896, 0.874], ["O", 0.2174, 0.0782, 0.8466], ["Sc", 0.9118, 0.1261, 0.8144], ["Sc", 0.753, 0.3836, 0.8765], ["O", 0.8852, 0.5414, 0.9131], ["O", 0.9181, 0.9494, 0.8348], ["O", 0.0052, 0.4901, 0.9631], ["Ti", 0.8738, 0.8787, 0.9286], ["Ti", 0.6073, 0.8722, 0.7576], ["O", 0.8368, 0.6843, 0.9625], ["Sc", 0.9859, 0.3201, 0.9364], ["Sc", 0.1162, 0.6566, 0.9316], ["O", 0.4214, 0.4351, 0.843], ["Sc", 0.5147, 0.168, 0.9341], ["O", 0.7406, 0.4497, 0.7808], ["Sc", 0.832, 0.5077, 0.6986], ["Sc", 0.9156, 0.6024, 0.8134], ["O", 0.3314, 0.074, 0.9076], ["Sc", 0.2434, 0.2652, 0.8602], ["Ti", 0.4172, 0.6139, 0.699], ["O", 0.3317, 0.661, 0.9605], ["O", 0.7287, 0.5901, 0.84], ["O", 0.8908, 0.7605, 0.7868], ["O", 0.3882, 0.9238, 0.8444], ["O", 0.8417, 0.1825, 0.6718], ["O", 0.3352, 0.6756, 0.6689], ["O", 0.3143, 0.1657, 0.6712], ["O", 0.8488, 0.2522, 0.7893], ["O", 0.7325, 0.9376, 0.7909], ["Sc", 0.4823, 0.3163, 0.6994], ["O", 0.152, 0.4888, 0.9112], ["O", 0.2154, 0.9536, 0.7879], ["Ti", 0.2171, 0.2679, 0.7662], ["O", 0.3807, 0.2686, 0.7844], ["O", 0.5033, 0.9987, 0.9603], ["O", 0.747, 0.7068, 0.9092], ["O", 0.5051, 0.005, 0.6713], ["Ti", 0.0848, 0.9631, 0.8176], ["Ti", 0.7343, 0.5379, 0.9318], ["O", 0.8325, 0.1734, 0.9624], ["O", 0.0811, 0.1204, 0.7913], ["O", 0.4806, 0.4963, 0.6724], ["O", 0.2783, 0.9056, 0.7344], ["O", 0.8951, 0.6708, 0.7289], ["O", 0.5608, 0.7278, 0.844], ["O", 0.6734, 0.0476, 0.7399], ["O", 0.0411, 0.9566, 0.7237], ["O", 0.2588, 0.6201, 0.8378], ["O", 0.4948, 0.5029, 0.9607], ["Sc", 0.6752, 0.1482, 0.7001], ["O", 0.0673, 0.2156, 0.7282], ["Ti", 0.7471, 0.0917, 0.8892], ["Sc", 0.3979, 0.5883, 0.8089], ["Sc", 0.5167, 0.8219, 0.938], ["O", 0.5862, 0.5962, 0.7874], ["O", 0.0827, 0.7977, 0.8368], ["O", 0.1448, 0.3, 0.6701], ["O", 0.2491, 0.4311, 0.7816], ["Sc", 0.8451, 0.8255, 0.6986], ["Sc", 0.2582, 0.7834, 0.8066], ["O", 0.6027, 0.2828, 0.8418], ["O", 0.4517, 0.6359, 0.9032], ["O", 0.9946, 0.9976, 0.6698]]}, "definitions": "The barrier for holes is the channel's valence edge less the insulator's, and that for electrons is the insulator's conduction edge less the channel's. By our own rule, the glass's valence edge passes over one filled level for every 20 anions, which in oxides usually puts it 0.2 to 0.7 eV under the highest, and with nitrogen can put it further. Its conduction edge passes over up to as many empty levels that are spread over fewer than ten atoms.", "run_times": ["r²SCAN and HSE06 on the channel's crystal (8 atoms): 8 s on 16 vCPUs (Intel Xeon).", "melt, quench and vibrations of the glass with PET-MAD, 6 runs (106 atoms): 1,505 to 1,633 s each on 4 vCPUs (AMD EPYC).", "r²SCAN relaxation of the glass in the DFT code, 6 runs (106 atoms): 183 to 1,069 s each on 16 vCPUs (Intel Xeon).", "levels of the glass in the DFT code, once with HSE06 and twice with dielectric-dependent PBE0, 6 runs (106 atoms): 394 to 716 s each on 16 vCPUs (Intel Xeon).", "melt and quench of the insulator on the channel with PET-MAD, 10 runs (278 atoms): 674 to 1,589 s each on 16 vCPUs (AMD EPYC, Intel Xeon).", "r²SCAN relaxation of the stack in the DFT code, 10 runs (374 atoms): 216 to 504 s each on 16 vCPUs (Intel Xeon)."]}